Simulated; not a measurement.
{"material": "amorphous Sb₂₈Ge₁₁Se₃₁Te₃₀", "family": "selector and phase-change alloys", "design": {"base": "Te", "second": "Ge", "second_percent": 11, "third": "Se", "third_percent": 31, "fourth": "Sb", "fourth_percent": 28}, "nominal_atomic_percent": {"Ge": 11.0, "Sb": 28.0, "Se": 31.0, "Te": 30.0}, "method": "One cell of this glass, which learned potentials quenched from the melt and DFT then relaxed. One cell's values scatter about the glass's. The melts were cooled under a load, which was chosen to bring six trial glasses near their measured densities. So fast a quench leaves more disorder than a real glass has, and the composition may really crystallise or unmix. VASP then calculated the cells in r²SCAN+rVV10 at one k-point, without spin. A cell counts as relaxed if no force is over 0.15 eV/Å. A learned potential proposes how the ions follow a strain or a field, and directions in which it slides are pinned. That can leave one cell's modulus a fifth too high. The moduli are Voigt's averages, an upper bound. Neighbours are counted within 0.4 Å of the sum of their covalent radii but not across four-membered rings, and their means are over the atoms. The mean bond length averages each kind of bond's median. The formation energy is from the elements' crystals and molecules, whose runs had their own cutoff and k-meshes, with no correction. The electrons' responses are plain r²SCAN's. The spectrum is of independent electrons on a finer mesh, with the empty bands raised by HSE06's shift. Tauc's line is fitted where α is 100,000 to 400,000 per cm. The index is at 1550 nm, from that spectrum alone. The index leaves out the defects' absorption, below the Tauc gap or under 0.25 eV in r²SCAN. A nearly gapless cell's index can be a fifth from the others'.", "check_against_measurements": {"summary": "Against measurements on chalcogenide films and glasses, this method's mean error, and its root-mean-square error in a change, were: density 3% low and 4% (32 cases, and 1 with no value); Young's modulus 14% low and 20% (32 cases); index 7% high and 11% (18 cases); dielectric constant κ 4% high and 24% (8 cases, and 2 with no value); Tauc gap 22% low and 29% (27 cases). Over amorphous materials of all sorts, they were 1% high and 2% for 50 bond lengths, and 1% high and 13% for 53 coordination numbers. Between like materials the Tauc gap did no better than predicting no change. There were too few cases to judge dielectric constant κ. No formation energy or thermal conductivity was compared.", "properties": {"density": {"bar": "met", "least_change_taken_as_resolved": "10%"}, "Young's modulus": {"bar": "missed, with an error in a change of 20%, against a bar of 13% and 44% for predicting no change", "least_change_taken_as_resolved": "22%"}, "refractive index": {"bar": "missed, with an error in a change of 11%, against a bar of 3.5% and 22% for predicting no change", "least_change_taken_as_resolved": "13%"}, "mean bond length": {"bar": "missed, with an error in a change of 2.7% among films, against a bar of 2% and 22% for predicting no change", "least_change_taken_as_resolved": "4%"}, "mean coordination number": {"bar": "missed, with an error in a change of 13% (15% among films), against a bar of 10% and 69% for predicting no change", "least_change_taken_as_resolved": "17%"}}, "failed": {"Tauc gap, between like materials": "an error in a change of 29%, against a bar of 9% and 24% for predicting no change"}}, "atoms_in_the_cell": {"Ge": 11, "Sb": 28, "Se": 31, "Te": 30}, "density_g_per_cm3": 5.354, "youngs_modulus_gpa": 18.535, "mean_coordination": 2.56, "mean_bond_length_angstrom": 2.681, "formation_energy_ev_per_atom": -0.086, "static_dielectric_constant": 26.635, "refractive_index": 3.793, "tauc_gap_ev": 0.957, "bulk_modulus_gpa": 15.988, "shear_modulus_gpa": 7.092, "electronic_dielectric_constant": 13.063, "hse06_gap_between_levels_at_gamma_ev": 0.98, "failures": [], "structure_from_the_learned_potential": {"cubic_cell_side_angstrom": 14.734, "positions_angstrom": {"Ge": [[5.525, 9.796, 0.236], [6.371, 11.51, 13.355], [7.833, 8.665, 8.224], [3.075, 6.98, 1.964], [7.838, 3.9, 10.436], [5.062, 11.107, 9.629], [0.451, 4.282, 2.326], [0.744, 6.448, 13.892], [14.238, 9.944, 2.195], [1.21, 9.833, 8.92], [12.771, 7.431, 4.83]], "Sb": [[13.436, 11.734, 10.304], [6.919, 2.087, 2.372], [10.178, 9.786, 2.044], [13.632, 6.795, 11.008], [7.624, 13.176, 3.528], [11.81, 1.707, 0.101], [10.464, 10.785, 13.208], [10.58, 6.41, 8.273], [10.314, 10.313, 6.189], [7.022, 6.069, 3.913], [4.858, 10.824, 3.399], [4.379, 14.704, 12.813], [2.735, 0.594, 7.642], [14.604, 0.726, 11.842], [3.7, 4.3, 4.532], [4.104, 8.673, 6.594], [5.763, 13.566, 6.546], [4.638, 4.094, 12.202], [8.279, 7.589, 11.874], [0.005, 0.846, 4.705], [1.901, 4.305, 8.988], [10.562, 4.748, 2.834], [13.136, 3.711, 6.786], [12.039, 0.604, 8.579], [0.985, 10.43, 11.528], [10.516, 1.479, 4.748], [1.487, 0.676, 0.921], [10.218, 14.055, 12.124]], "Se": [[5.792, 8.786, 9.508], [6.622, 9.202, 2.303], [13.82, 10.34, 8.007], [8.052, 6.335, 7.68], [10.463, 7.782, 5.42], [5.802, 5.05, 10.004], [2.157, 5.003, 0.457], [12.362, 10.742, 0.972], [12.482, 2.426, 3.332], [8.265, 13.94, 5.937], [1.702, 5.901, 3.954], [13.433, 9.247, 12.007], [10.58, 3.882, 7.055], [7.698, 9.961, 6.223], [13.292, 5.646, 13.332], [3.055, 9.156, 4.217], [8.726, 6.418, 2.001], [1.835, 2.891, 6.729], [9.052, 11.596, 0.511], [10.285, 11.618, 3.916], [5.136, 5.103, 2.348], [4.397, 11.49, 11.9], [5.212, 1.242, 7.166], [5.527, 0.132, 3.323], [1.828, 2.25, 3.11], [13.799, 6.234, 6.646], [2.023, 7.836, 7.888], [6.203, 13.633, 14.388], [3.703, 11.096, 1.094], [10.431, 3.916, 0.367], [6.74, 12.657, 8.89]], "Te": [[10.384, 13.249, 9.429], [3.971, 1.984, 14.727], [14.032, 9.677, 4.8], [13.673, 14.095, 2.509], [9.955, 5.356, 11.055], [8.15, 10.976, 11.566], [10.076, 9.195, 9.439], [9.354, 0.332, 2.272], [4.762, 5.904, 6.605], [11.046, 2.013, 12.031], [0.923, 12.144, 2.282], [12.942, 13.428, 13.06], [2.051, 13.717, 5.381], [7.05, 0.42, 10.715], [8.618, 1.957, 8.865], [13.909, 3.698, 9.574], [6.732, 6.134, 13.917], [14.51, 2.59, 14.38], [1.76, 6.717, 11.457], [2.994, 11.676, 8.122], [4.524, 7.779, 13.623], [14.574, 14.143, 9.122], [7.534, 3.397, 4.808], [12.141, 14.116, 5.994], [7.13, 2.601, 12.661], [10.366, 8.009, 13.694], [12.712, 6.597, 2.372], [1.107, 8.712, 0.443], [2.823, 2.303, 10.752], [1.68, 13.618, 13.064]]}}, "structure_relaxed_by_dft": {"cubic_cell_side_angstrom": 14.815, "positions_angstrom": {"Ge": [[5.438, 9.741, 0.302], [6.309, 11.344, 13.413], [7.729, 8.745, 7.996], [3.133, 6.94, 1.95], [8.058, 3.889, 10.835], [5.106, 11.071, 9.608], [0.456, 4.253, 2.323], [0.927, 6.426, 13.893], [14.219, 9.829, 2.337], [1.308, 9.84, 9.159], [12.66, 7.847, 4.851]], "Sb": [[13.434, 11.625, 10.597], [7.124, 2.32, 2.318], [10.374, 9.88, 2.047], [13.887, 6.989, 11.063], [7.458, 13.462, 3.415], [11.89, 1.814, 0.259], [10.504, 10.818, 13.306], [10.583, 6.674, 8.062], [10.326, 10.587, 5.983], [7.042, 6.159, 3.998], [4.608, 10.891, 3.462], [4.65, 14.772, 12.975], [2.722, 0.483, 7.715], [14.617, 0.665, 11.88], [3.756, 4.176, 4.519], [4.083, 8.672, 6.59], [5.831, 13.34, 6.606], [4.71, 4.136, 12.22], [8.472, 7.53, 11.755], [0.017, 0.877, 4.746], [2.139, 4.27, 9.01], [10.773, 4.998, 2.878], [13.576, 4.169, 6.518], [12.021, 0.619, 8.89], [1.076, 10.555, 11.785], [10.63, 1.731, 4.955], [1.413, 0.485, 0.863], [10.243, 14.202, 12.45]], "Se": [[5.81, 8.755, 9.465], [6.493, 9.346, 2.409], [13.887, 10.137, 8.445], [8.014, 6.386, 7.634], [10.285, 8.035, 5.278], [5.924, 4.996, 10.11], [2.226, 4.941, 0.475], [12.472, 10.895, 0.908], [12.562, 2.444, 3.394], [8.228, 13.984, 5.883], [1.717, 5.741, 4.039], [13.697, 9.238, 12.43], [11.021, 3.859, 6.783], [7.513, 9.977, 6.005], [13.575, 5.61, 13.277], [2.917, 9.09, 4.243], [8.821, 6.55, 2.101], [2.013, 2.823, 6.77], [8.939, 11.396, 0.473], [10.095, 11.857, 3.716], [5.247, 5.041, 2.382], [4.394, 11.396, 11.873], [5.224, 0.937, 7.214], [5.542, 0.491, 3.204], [1.783, 2.177, 3.058], [13.755, 6.783, 6.692], [2.082, 7.854, 8.04], [6.339, 13.446, 14.514], [3.592, 11.089, 1.062], [10.642, 4.116, 0.432], [6.855, 12.511, 8.892]], "Te": [[10.375, 13.344, 9.756], [3.828, 1.841, 0.044], [13.392, 10.31, 4.966], [13.682, 14.096, 2.698], [10.312, 5.476, 10.737], [8.138, 10.876, 11.662], [9.998, 9.305, 9.203], [9.339, 0.382, 2.247], [4.775, 5.881, 6.563], [10.943, 2.106, 12.328], [0.832, 12.167, 2.355], [12.937, 13.612, 13.282], [2.004, 13.746, 5.4], [7.041, 0.582, 10.574], [8.733, 2.111, 8.93], [14.12, 3.903, 9.313], [7.03, 6.19, 13.944], [14.604, 2.526, 14.438], [1.923, 6.784, 11.465], [3.01, 11.684, 8.147], [4.552, 7.553, 13.97], [14.534, 14.0, 9.273], [7.724, 3.516, 4.858], [12.13, 14.378, 6.258], [6.826, 2.182, 12.856], [10.589, 8.025, 13.549], [12.953, 6.897, 2.428], [1.384, 8.651, 0.302], [2.867, 2.279, 10.878], [1.648, 13.69, 13.044]]}}, "run_times": ["melt and quench on a learned NEP in LAMMPS, and an anneal on PET-MAD-S 1.6, 6 runs (100 atoms): 1,067 to 1,124 s each on 4 vCPUs (AMD EPYC).", "r²SCAN+rVV10 relaxation in VASP, 6 runs (100 atoms): 721 to 1,192 s each on 16 vCPUs (AMD EPYC, Intel Xeon).", "r²SCAN response to a field in VASP, 4 runs (100 atoms): 1,607 to 7,114 s each on 16 vCPUs (AMD EPYC, Intel Xeon).", "r²SCAN+rVV10 force constants in VASP, 4 runs (100 atoms): 526 to 1,087 s each on 16 vCPUs (AMD EPYC, Intel Xeon).", "r²SCAN+rVV10 elastic constants in VASP, 6 runs (100 atoms): 934 to 1,288 s each on 16 vCPUs (AMD EPYC, Intel Xeon).", "HSE06 levels in VASP, 4 runs (100 atoms): 217 to 307 s each on 16 vCPUs (AMD EPYC).", "r²SCAN optical spectrum in VASP, 4 runs (100 atoms): 501 to 1,191 s each on 16 vCPUs (AMD EPYC, Intel Xeon)."]}